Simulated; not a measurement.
{"guest": "W", "face": "CoSi₂(110)", "about": "W in place of Si, from the face inwards. That bears on whether it gathers at the face of a growing film of CoSi2, or is buried in it. The face was cut from the crystal with a = 5.35 Å, with Co and Si outermost.", "method": "Plane-wave PAW DFT in VASP 6.6.1, with its usual datasets at 450 eV. rev-vdW-DF2 made the structures, from the proposals of the learned potential PET-MAD. RPBE, BEEF-vdW and r²SCAN+rVV10 are single points on those, with all lengths scaled to each one's own lattice. The face is an ideal one, in a small cell with no other defect, and energies are electronic unless they say otherwise. The slab is Co24Si48, 9.5 Å thick with its lowest 24 atoms held, in a cell of 0.81 nm² by 23 Å. Its k-mesh is 2×2 shifted for structures and 4×4 shifted for energies, which are extrapolated from a Gaussian smearing of 0.2 eV, and have a dipole correction. The slab's runs have no spin, and each state was tested for a magnet from one start in rev-vdW-DF2. Against rev-vdW-DF2's, lengths are +0.7% in RPBE, +0.2% in BEEF-vdW, -0.7% in r²SCAN+rVV10. The guest is counted from solid W, and the atom that it replaces from solid Si, which needn't be in equilibrium with this compound.", "search": "One Si atom was replaced in each of 3 of its planes. At each site, PET-MAD relaxed 32 starts up to 1.5 Å off the site, and DFT the lowest one or two that stayed within 2.4 Å of it and left the other atoms on theirs. Any structure in which whole planes of the film had slid was set aside, even if lower, since these values are for the unfaulted film. The guest may be lower between the atoms, on top of the face, or where a neighbour has filled the site, none of which is sought here, and nor is any barrier.", "known_errors": ["Our check against measurements, mostly quoted ones, had only lone atoms in pure metals, with no halogen and only two on a lattice site. It added the interstitials' zero-point energies. For the deepest H's energy against the enthalpy of solution in the bulk, in 14 cases (H), rev-vdW-DF2 was off by a mean 0.11 eV (24% of their mean size), and by 21% in the changes between them, which met our mark. The first figure is 42% in RPBE, 52% in BEEF-vdW and 23% in r²SCAN+rVV10. For the face's state against the deepest, beside the enthalpy of segregation, in 15 cases (C, S, Si and H), rev-vdW-DF2 was off by a mean 0.29 eV (23% of their mean size), and by 56% in the changes between them, which missed our mark. The first figure is 25% in RPBE, 25% in BEEF-vdW and 30% in r²SCAN+rVV10. Those on a lattice site were off by 0.70 eV (50%) and 0.75 eV (79%), against measurements that we had marked beforehand as weak.", "In random samples, the differences between a case's states and tops moved by a mean 0.01 eV (1% of their mean size) and at most 0.10 eV, in 174 cases, with two more k-points each way in rev-vdW-DF2. Lone atoms' formation energies then moved by a mean 0.01 eV (1% of their mean size) and at most 0.14 eV, in 171 cases. The Bader charges' grid wasn't tested.", "Our DFT code, a second code with its own datasets, differed on the energies between states and tops by a mean 0.02 eV (1% of their mean size) and at most 0.14 eV, in 122 cases, and in r²SCAN+rVV10 by a mean 0.02 eV (1% of their mean size) and at most 0.15 eV, in 122 cases. It didn't repeat the formation energies.", "On lattice sites, a larger slab moved those differences in rev-vdW-DF2 by a mean 0.11 eV (13% of their mean size) and at most 0.53 eV, in 18 cases, and the formation energies by a mean 0.09 eV (5% of their mean size) and at most 0.59 eV, in 20 cases.", "Between the atoms, a larger slab moved those differences in rev-vdW-DF2 by a mean 0.08 eV (4% of their mean size) and at most 0.37 eV, in 9 cases, and the formation energies by a mean 0.05 eV (4% of their mean size) and at most 0.20 eV, in 9 cases.", "With three times the starts, on the same potential, 1 of 119 states and 1 of 15 tops were new or over 0.05 eV lower."], "sites": [{"site_under_the_outermost_atoms_Å": 0.0, "the_guest_lies": "beside or over the vacancy, rather than in it", "formation_energy_eV": {"rev-vdW-DF2": 1.96, "RPBE": 1.68, "BEEF-vdW": 1.71, "r²SCAN+rVV10": 1.96, "range": "0.28 eV, 15% of their mean size", "signs": "agree"}, "energy_over_that_at_3.8_Å_eV": {"rev-vdW-DF2": 0.93, "RPBE": 0.7, "BEEF-vdW": 0.62, "r²SCAN+rVV10": 0.8, "range": "0.31 eV, 41% of their mean size", "signs": "agree"}, "in_rev-vdW-DF2": {"move_off_the_site_Å": 2.33, "height_over_the_clean_face's_outermost_atoms_Å": 0.03, "nearest_neighbours_Å": {"Si": [2.44, 2.45, 2.46, 2.46, 2.54], "Co": [2.61, 2.64, 2.64, 2.73]}, "bader_charge_e": 0.24, "largest_move_of_a_film_atom_Å": 0.3, "it_and_its_neighbours_Å": "W 0.00 0.00 0.03; Si -0.84 2.28 0.20; Si 0.82 -2.31 0.11; Si 0.89 1.15 -1.94; Si -0.83 -1.25 -1.92; Si -2.53 -0.03 0.14; Co -1.52 1.03 -1.82; Co 1.59 -1.07 -1.78; Co 1.58 2.12 0.01; Co -1.60 -2.22 0.02"}}, {"site_under_the_outermost_atoms_Å": 1.9, "the_guest_lies": "in the site", "formation_energy_eV": {"rev-vdW-DF2": 0.84, "RPBE": 0.8, "BEEF-vdW": 0.88, "r²SCAN+rVV10": 0.95, "range": "0.15 eV, 17% of their mean size", "signs": "agree"}, "energy_over_that_at_3.8_Å_eV": {"rev-vdW-DF2": -0.18, "RPBE": -0.19, "BEEF-vdW": -0.21, "r²SCAN+rVV10": -0.21, "range": "0.03 eV, 15% of their mean size", "signs": "agree"}, "in_rev-vdW-DF2": {"move_off_the_site_Å": 0.07, "height_over_the_clean_face's_outermost_atoms_Å": -1.8, "nearest_neighbours_Å": {"Co": [2.31, 2.35, 2.35, 2.39], "Si": [2.69, 2.69, 2.69, 2.73, 2.74, 2.74]}, "bader_charge_e": 0.75, "largest_move_of_a_film_atom_Å": 0.15, "it_and_its_neighbours_Å": "W 0.00 0.00 -1.80; Co -0.78 -1.10 0.07; Co -0.76 2.22 -1.93; Co 2.35 0.02 -1.93; Co -0.78 -1.10 -3.77; Si -1.55 -2.19 -1.83; Si 1.63 -1.04 0.07; Si -1.53 1.19 0.07; Si 1.58 2.23 -1.85; Si -1.53 1.10 -3.79; Si 1.55 -1.08 -3.79"}}, {"site_under_the_outermost_atoms_Å": 3.8, "the_guest_lies": "in the site", "formation_energy_eV": {"rev-vdW-DF2": 1.02, "RPBE": 0.99, "BEEF-vdW": 1.08, "r²SCAN+rVV10": 1.16, "range": "0.17 eV, 16% of their mean size", "signs": "agree"}, "in_rev-vdW-DF2": {"move_off_the_site_Å": 0.06, "height_over_the_clean_face's_outermost_atoms_Å": -3.74, "nearest_neighbours_Å": {"Co": [2.33, 2.34, 2.34, 2.35], "Si": [2.69, 2.7, 2.71, 2.72, 2.72, 2.72]}, "bader_charge_e": 0.74, "largest_move_of_a_film_atom_Å": 0.1, "it_and_its_neighbours_Å": "W 0.00 0.00 -3.74; Co -0.79 -1.11 -1.85; Co 2.34 0.00 -3.76; Co -0.78 2.21 -3.76; Co -0.78 -1.10 -5.67; Si -1.55 -2.20 -3.76; Si 1.56 2.21 -3.78; Si 1.57 -1.09 -1.81; Si -1.55 1.12 -1.81; Si 1.56 -1.08 -5.69; Si -1.54 1.11 -5.69"}}], "run_times": ["rev-vdW-DF2 single points on a crystal at several volumes in VASP, 3 runs (1 to 3 atoms): 390 to 403 s each on 16 vCPUs (AMD EPYC).", "RPBE single points on a crystal at several volumes in VASP, 3 runs (1 to 3 atoms): 21 to 37 s each on 16 vCPUs (AMD EPYC).", "BEEF-vdW single points on a crystal at several volumes in VASP, 3 runs (1 to 3 atoms): 228 to 445 s each on 16 vCPUs (AMD EPYC, Intel Xeon).", "r²SCAN+rVV10 single points on a crystal at several volumes in VASP, 3 runs (1 to 3 atoms): 94 to 367 s each on 16 vCPUs (AMD EPYC).", "a search with the learned potential PET-MAD, 4 runs (72 atoms): 59 to 87 s each on 16 vCPUs (AMD EPYC, Intel Xeon).", "rev-vdW-DF2 relaxation of a slab in VASP, with the learned potential PET-MAD choosing the steps, 6 runs (72 atoms): 350 to 597 s each on 16 vCPUs (AMD EPYC).", "rev-vdW-DF2 single point on a slab in VASP, with Bader's charges by critic2, 4 runs (72 atoms): 476 to 663 s each on 16 vCPUs (AMD EPYC, Intel Xeon).", "RPBE, BEEF-vdW and r²SCAN+rVV10 single points on a slab in VASP, 4 runs (72 atoms): 1,668 to 3,597 s each on 16 vCPUs (AMD EPYC).", "rev-vdW-DF2 test for spin in VASP, 4 runs (72 atoms): 607 to 1,066 s each on 16 vCPUs (AMD EPYC, Intel Xeon)."]}